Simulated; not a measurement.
{"formula": "YMg", "space_group": "Pm-3m", "property": "the elastic constants, and the bulk, shear and Young's moduli, in a hybrid", "method": {"name": "small strains in a hybrid, starting from the crystal as relaxed in PBE0", "program": "dft", "run_in": "PBE0", "as_run": ["The DFT code strained the relaxed crystal in PBE0. Its stresses are corrected for a coarse k-mesh by runs of r²SCAN. r²SCAN has next to no gap there, so that correction is rough. With unscreened exchange a metal's shear constants may be further off."], "in_general": "The crystal is strained slightly along each independent direction, in the hybrid that relaxed it and its own magnetic order. Each cell's atoms are relaxed on a coarse k-mesh, and r²SCAN's change of stress on a fine one corrects for that, except in a magnetic or correlated insulator, or where a strain nearly closes r²SCAN's gap. The moduli are Hill's means at 0 K. The DFT code relaxes the crystal and each strained cell's atoms, and gives the stresses. Our own scripts combine them and fit the constants.", "caveats": ["Those differ slightly, which adds to the error of any difference between the runs, and can by itself fail a check."]}, "caution": "Some of these results are doubtful; see the notes after them.", "values": {"bulk_modulus_in_GPa": 45, "shear_modulus_in_GPa": 28, "Young's_modulus_in_GPa": 70}, "structure": {"cell": {"a": 3.815}, "sites": [["Y", "1a", 0, 0, 0], ["Mg", "1b", 0.5, 0.5, 0.5]], "relaxed_in": "PBE0", "starting_structure": "a measured one from the Crystallography Open Database"}, "notes_on_the_results": {"notes": ["The DFT code strained the relaxed crystal in PBE0. Its stresses are corrected for a coarse k-mesh by runs of r²SCAN. r²SCAN has next to no gap there, so that correction is rough. With unscreened exchange a metal's shear constants may be further off.", "Elastic constants in GPa (atoms relaxed under strains of about 2%): C₁₁ = 62.3, C₁₂ = 36.5, C₄₄ = 46.7.", "A polycrystal, by Hill's mean: bulk modulus 45.1 GPa, shear modulus 28.0 GPa, Young's modulus 69.6 GPa, Poisson's ratio 0.24. The crystal is so anisotropic that the mean is only a rough guide, since Reuss's and Voigt's bounds put the shear modulus between 22.8 and 33.2 GPa.", "With 1,372 k-points on the coarse mesh in place of 864, the bulk and shear moduli are 45.0 and 27.2 GPa, and single strains' stiffnesses move by up to 8%.", "Held at the hybrid's lattice and not its own, and with its atoms relaxed, r²SCAN gives a bulk modulus of 44.2 GPa and a shear modulus of 25.6 GPa."], "on_the_method": {"caveats": ["With 1,372 k-points on the coarse mesh in place of 864, the bulk and shear moduli are 45.0 and 27.2 GPa, and single strains' stiffnesses move by up to 8%."]}}, "run_times": {"this_calculation": ["r²SCAN relaxation in a fixed cell for the elastic constants (2 atoms, 21×21×21 k-mesh, 1 step): 5 s on 4 vCPUs (AMD EPYC).", "r²SCAN relaxation in a fixed cell for the elastic constants, 2 runs (2 atoms, 21×21×21 k-mesh, 1 step): 9 to 15 s each on 16 vCPUs.", "PBE0 relaxation in a fixed cell for the elastic constants, 2 runs (2 atoms, 864 k-points, 1 step): 46 to 49 s each on 16 vCPUs (Intel Xeon).", "r²SCAN single point for the elastic constants, 4 runs (2 atoms): from 6 s (864 k-points) to 8 s (1,372 k-points) on 4 vCPUs, summing to 29 s.", "r²SCAN single point for the elastic constants, 2 runs (2 atoms, 21×21×21 k-mesh): 20 to 29 s each on 4 vCPUs.", "PBE0 single point for the elastic constants, 2 runs (2 atoms, 1,372 k-points): 63 to 78 s each on 16 vCPUs.", "Together these used 75 vCPU-minutes."]}}